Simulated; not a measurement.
{"title": "Selective deposition: HfCl₄ [hafnium tetrachloride] on a layer of the inhibitor IiPr [1,3-diisopropylimidazol-2-ylidene] on bare W(110)", "layer": {"each_molecule_binds_by": "IiPr → C₉H₁₅N₂* + ½ H₂", "molecules_in_the_full_cell": 2, "molecules_per_nm2": 1.3, "note": "The layer is taken as given here, whether or not it would form and last at a process's temperature."}, "notation": "A star marks what is bound to the surface, and an inhibitor's group is written as its formula in square brackets.", "series": [{"series": "Selective deposition: HfCl₄ [hafnium tetrachloride] on a layer of IiPr [1,3-diisopropylimidazol-2-ylidene] on each surface", "what_changes": "the surface"}, {"series": "Selective deposition: each precursor on a layer of IiPr [1,3-diisopropylimidazol-2-ylidene] on bare W(110)", "what_changes": "the precursor"}, {"series": "Selective deposition: HfCl₄ [hafnium tetrachloride] on a layer of each inhibitor on bare W(110)", "what_changes": "the inhibitor"}], "method": {"slab": "The slab was cut from the bulk crystal, with 4 atomic layers. The lowest 2 are held at the bulk's places. Its pattern was then repeated in a wider cell. Learned potentials proposed the layer's packing. For this record DFT relaxed all but the 42 held atoms of the slab's 136 (W₈₄C₁₈H₃₀N₄), in a periodic cell of 12.94 by 12.94 Å at 118° (1.48 nm²) that is 27.5 Å high. Those atoms and that height are the full layer's.", "dft": "Plane-wave PAW DFT, with a cutoff of 510 eV (around which the plane waves fade out), a 2×2 mesh of k-points shifted from Γ by 0.5 and 0.5 of a step, Gaussian smearing of 0.2 eV and a dipole correction. Each gas is one molecule in a box, at the same cutoff. Structures were converged on r²SCAN+rVV10's own forces, to 0.05 eV/Å, or at worst 0.1, unless a doubt says otherwise, by our optimiser, in which a learned potential only chooses the next point. Each energy is then a single point with a search for lower electronic states, magnetic ones included. The values in optB88-vdW and rev-vdW-DF2 are such single points on r²SCAN+rVV10's structures, and not those methods' own minima or saddles.", "search": "The structures were proposed by the potential PET-MAD (PET-MAD-S 1.6, learned from r²SCAN without spin), with D3(BJ) added. For binding, the whole precursor was dropped on the layer from up to 32 starts, and the lowest were briefly annealed with the layer. A reaction's own start counts as bound too, unless the potential's way in to it has a hump that would hinder it. A lower start behind such a hump is noted, or listed as a reaction if it binds by over 1.8 eV. Each search's energies count from the lowest, in DFT, of a few forms of the layer alone, among them any lower one that it had itself made. These reactions were searched, unless a note says otherwise: the sort that is fastest on the clean face and up to two others, at the roomiest places that the layer leaves, and the likeliest of a few sorts of attack on the inhibitor. For each, the precursor was lowered into the layer from up to 32 starts, held with its bonds half made, and annealed. The lowest structures were climbed to saddles, or scanned along those bonds. Where the top was low, the precursor was also drawn back out by stages, to look for a higher point on its way in. DFT then converged the best path's top and its products, but didn't follow the path between them. A saddle has a negative curvature in DFT along the reacting bonds, and may have soft unstable motions besides. Where none was reached, the top is a structure that springs held, without the springs' energy, which can lie above or below the true saddle. Where the way in has a top too, the values are for the one whose free energy at 500 K is estimated to be higher, and each rate takes whichever is higher by its own method and temperature. A second learned potential also annealed some of the best structures, and its structure is used where DFT found that clearly lower. A lower pose or path, or another reaction altogether, may exist.", "states": "All of these are r²SCAN+rVV10's, unless a key names another method. An atom's number is its place in the cell, and a bonded neighbour is any atom within about 1.3 times the sum of the covalent radii, which at a saddle can be a mere contact. Energies count from the surface before the step, with any arriving gas far away. The dipole is the whole cell's, and is positive where its positive end is on top. The room above a site is the mean distance to the inhibitors' nearest heavy atom from points 1.5, 3 and 4.5 Å above it, each counted up to 6 Å. Positions are those of the precursor and the atoms that hold it, with the vacuum along +z.", "rates": "Rates are by transition-state theory, from each named method's energies on r²SCAN+rVV10's structures, with a value for each temperature. The spread is the range of the methods' logarithms. rev-vdW-DF2 and optB88-vdW are close kin, so their agreement shows little. Gases are ideal, with their translation, rigid rotation, symmetry number and spin. Vibrations from the clean face are r²SCAN+rVV10's harmonic ones for the same sort of state without the inhibitor, so they leave out any entropy that crowding takes. Estimated vibrations come from a rule of ours, which turns a gas's rigid motions into soft vibrations and is fitted to calculated ones, so their prefactors are only typical ones. On 919 calculated states, most of them outside that fit, it misses the free energy's thermal part by 12% on average (about 13-fold in a rate at 280 °C), and by far more with bulky ligands, so it's shifted to match a like calculated state where there is one. Every site is taken to cover 0.2 nm², to match the calculated one, to ignore its neighbours and to trap each molecule that strikes it while it's empty. Desorption follows from that by detailed balance. “At once” marks a constant over kT/h, about 10¹³ s⁻¹, where this theory fails and no spread is given. A reaction's rate is how fast an unreacted site is converted for good, if that were its only reaction. A product can fall back until its by-product leaves, or until a further step uses it up, which is assumed to take a second. Only the time that a site spends unreacted is counted, so a rate can exceed that step's. The rate includes the wait for a molecule, so it can't exceed the collisions, and methods that all reach that limit may still differ on the barrier. Tunnelling, other conformers and a weakly bound molecule's free gliding are left out, so the spread isn't the whole error. These are single steps on an ideal face, and not rates of growth."}, "known_errors": ["This method's transition states missed our check against measurements: r²SCAN+rVV10 put 18 of 19, mostly of small molecules on silicon and metals, lower against the gas than experiments do, and was off by 0.38 eV on average (76% of their mean size, or 3.7 decades in a rate at 250 °C), and rev-vdW-DF2 by 0.30 eV (59%). A second check judged r²SCAN+rVV10's mean errors by pass marks that we fixed beforehand. Its measurements are mostly of small molecules, and its desorptions mostly of weakly bound ones, near 200 K. The 55 free-energy barriers to desorption from metals were 22% off, mostly too high, which passes, but is no better than guessing one value for all (rev-vdW-DF2 was 30% off, mostly too low, and misses). Without Au and Ag r²SCAN+rVV10's error is 32%, which would miss. The 31 on bare oxides and graphite were 18% off, which passes (rev-vdW-DF2 was 29% off, and misses). The 20 prefactors of desorption were 1.5 decades off, mostly too high, which only just passes, but is no better than guessing one value for all. The 16 free-energy barriers to a first reaction on metals were 26% off, mostly too low, which misses (rev-vdW-DF2 was 26% off, mostly too low, and misses). The 14 free-energy barriers to a layer's decomposition on metals were 51% off, mostly too high, which misses, and is no better than guessing one value for all (rev-vdW-DF2 was 50% off, and misses). The worst was four times too high, in a perfect layer that left its fragments no free site, and 3 more layers gave no value. The 10 chances that a precursor reacts at a collision were 4.2 decades off, too high in 8, which misses, and is no better than guessing one value for all (rev-vdW-DF2 was 4.0 decades off, too high in 8, and misses). About half of those references are our estimates from the dose that saturates a face, whereas the calculation is for its best site. The 12 chances that H₂ or CH₄ reacts at a collision with a metal were 1.6 decades off, too high in 12, which passes (rev-vdW-DF2 was 1.0 decades off, too high in 10, and passes). The 43 full layers' densities were 27% off, which misses. On metals the outcome was right for 42 of 43 molecules that react on heating, and 18 of 27 that leave whole, which misses. Another 5 of its slowest cases hadn't ended. No rate was checked for a precursor of Mo, Ru or Hf, on a native oxide, or for any precursor on a layer.", "The layer is one packing in a small periodic cell, on an ideal slab, and a missing molecule repeats in every cell. A real layer has a range of gaps, and boundaries and dirt, and can spread aside to make room. A co-reactant can also change it, as by hydrolysing a silane's remaining ligands. So these numbers don't say whether a real film grows. No barrier in a layer has been checked against a measurement.", "Forty cases on layers were searched again, from another seed and with twice the effort. In r²SCAN+rVV10, 76 bound states moved by 0.06 eV on average (5% of the binding), and three were lower by 0.2 to 0.9 eV. 126 reactions' tops moved by 0.15 eV (13% of their mean distance from the gas's level): 12 were lower by 0.2 to 1.3 eV, and 14 higher by 0.2 to 1.0. So the fastest rate at 250 °C moved over a hundredfold on 17 of 75 faces. Both searches share their potentials and their rules for sites, and can miss the same path.", "Outside the rates, energies are electronic ones, extrapolated to no smearing, with no zero-point, thermal or entropy terms and no spin–orbit coupling. They hold for this slab and coverage, and the slab's size wasn't varied for this case.", "These are calculated steps on ideal slabs, and no forecast of whether or where a film grows, even where the methods agree. A rule that we built on such steps called 22 of 50 published cases of selective deposition rightly (44%), where always saying “no selectivity” gets 25."], "on_the_full_layer": {"the_layer_alone": {"room_above_the_roomiest_site_Å": 3.6, "work_function_eV": 2.93, "dipole_e_Å": 1.73}, "binding": {"value": {"quantity": "adsorption energy of the whole precursor, which is negative where it binds", "eV": {"r²SCAN+rVV10": -2.37, "optB88-vdW": -2.15, "rev-vdW-DF2": -2.07}, "agreement": "The slab's 3 methods with dispersion agree on the sign, and span 0.30 eV, or 13% of r²SCAN+rVV10's value."}, "held_by": "bonding of its Hf to the face's W and bonding of its Cl to the face's W", "shortest_distances_Å": {"its Cl to the face's W": 2.55, "its Hf to the face's W": 2.75}, "height_of_its_Hf_above_the_undisturbed_layer's_highest_heavy_atom_Å": -2.3, "bader_charge_of_the_bound_molecule_e": -0.91}, "reactions": [{"sort": "scission of its Hf–Cl bond", "equation": "HfCl₄ → HfCl₃* + Cl*", "outcome": "DFT converged a saddle, which in the learned potential leads from the whole precursor to the products. On the way in between the inhibitors, the potential found no hump that lay above both its own top of the reaction and a level 1.1 eV under the gas.", "values": [{"quantity": "energy of the saddle, from the layer and the gas apart", "eV": {"r²SCAN+rVV10": -2.34, "optB88-vdW": -2.12, "rev-vdW-DF2": -2.04}, "agreement": "The slab's 3 methods with dispersion agree on the sign, and span 0.30 eV, or 13% of r²SCAN+rVV10's value."}, {"quantity": "barrier, from the bound precursor to the saddle", "eV": {"r²SCAN+rVV10": 0.03, "optB88-vdW": 0.03, "rev-vdW-DF2": 0.02}, "agreement": "The slab's 3 methods with dispersion span 0.01 eV."}, {"quantity": "that top less the same reaction's on the clean face, each from its own reactants apart, in its own cell and at its own best site, which needn't be the same one", "eV": {"r²SCAN+rVV10": 0.68, "optB88-vdW": 0.32, "rev-vdW-DF2": 0.58}, "agreement": "The slab's 3 methods with dispersion agree on the sign, and span 0.36 eV, or 53% of r²SCAN+rVV10's value."}, {"quantity": "reaction energy with all the products on the surface, from the layer and the gas apart", "eV": {"r²SCAN+rVV10": -2.6, "optB88-vdW": -2.29, "rev-vdW-DF2": -2.26}, "agreement": "The slab's 3 methods with dispersion agree on the sign, and span 0.34 eV, or 13% of r²SCAN+rVV10's value."}], "states": [{"state": "the reaction's top", "energy_eV": -2.34, "lengths_Å": {"Hf137–Cl141": 2.76, "Cl141–W77": 3.29}, "height_of_its_Hf_above_the_undisturbed_layer's_highest_heavy_atom_Å": -2.3, "bonded_neighbours_Å": {"W77": "10 W at 2.65 to 3.16", "Hf137": "Cl139 2.43, Cl138 2.48, Cl140 2.49, Cl141 2.76, W82 2.72, W64 3.08, W81 3.15, W65 3.23", "Cl141": "W81 2.58, W76 2.92, Hf137 2.76"}, "bader_charges_e": {"W77": 0.02, "Hf137": 1.84, "Cl141": -0.68}, "work_function_eV": 3.65, "dipole_e_Å": 1.14}, {"state": "the products on the surface", "energy_eV": -2.6, "lengths_Å": {"Hf137–Cl141": 3.66, "Cl141–W77": 2.61}, "height_of_its_Hf_above_the_undisturbed_layer's_highest_heavy_atom_Å": -2.3, "bonded_neighbours_Å": {"W77": "Cl141 2.61, 10 W at 2.66 to 3.17", "Hf137": "Cl139 2.41, Cl140 2.43, Cl138 2.48, W82 2.72, W65 3.01, W64 3.01, W81 3.34", "Cl141": "W76 2.47, W77 2.61, W81 2.65"}, "bader_charges_e": {"W77": 0.12, "Hf137": 1.73, "Cl141": -0.66}, "work_function_eV": 3.48, "dipole_e_Å": 1.28}], "positions_Å": {"the reaction's top": "W64 15.26 3.81 12.66; W65 15.01 6.50 12.81; W76 10.23 1.64 12.60; W77 10.05 4.38 12.60; W81 12.67 2.76 12.64; W84 15.37 1.06 12.62; Hf137 13.45 4.70 14.99; Cl138 14.90 2.69 14.99; Cl139 12.50 5.10 17.18; Cl140 15.01 6.61 15.38; Cl141 11.57 2.69 14.97"}}], "not_searched": ["No further reaction was searched, since in the learned potential the precursor reacts freely with the face itself."], "rates": {"celsius": [150, 250, 350], "gas_pressure_Pa": 10, "log10_collisions_with_a_site_per_second": [4.2, 4.1, 4.1], "the_whole_molecule": {"vibrations": "estimated", "entropy_of_adsorption_J_per_mol_K_at_250_C_and_1_bar": -200, "desorption": {"log10_prefactor_per_second_at_250_C": 18.3, "arrhenius_activation_energy_eV_at_250_C": {"r²SCAN+rVV10": 2.3, "rev-vdW-DF2": 2.0, "optB88-vdW": 2.09}, "log10_rate_constant_per_second": {"r²SCAN+rVV10": [-9.1, -3.9, -0.3], "rev-vdW-DF2": [-5.6, -1.0, 2.1], "optB88-vdW": [-6.6, -1.8, 1.4], "spread": [3.5, 2.9, 2.4]}}, "log10_share_of_sites_taken_if_it_did_not_react": {"r²SCAN+rVV10": [0.0, 0.0, 0.0], "rev-vdW-DF2": [0.0, 0.0, 0.0], "optB88-vdW": [0.0, 0.0, 0.0], "spread": [0.0, 0.0, 0.0]}}, "reactions": [{"equation": "HfCl₄ → HfCl₃* + Cl*", "note": "By r²SCAN+rVV10 at 150 °C its product mostly falls back, so its rate rests on the assumed further step, and would be higher if that is quicker.", "vibrations": "from the clean face and estimated", "over_its_transition_state_from_the_bound_molecule": {"log10_prefactor_per_second_at_250_C": 13.1, "arrhenius_activation_energy_eV_at_250_C": {"r²SCAN+rVV10": 0.07, "rev-vdW-DF2": 0.07, "optB88-vdW": 0.07}, "log10_rate_constant_per_second": {"r²SCAN+rVV10": [12.3, 12.4, 12.5], "rev-vdW-DF2": [12.3, 12.5, 12.6], "optB88-vdW": [12.2, 12.4, 12.5], "spread": [0.1, 0.1, 0.1]}}, "log10_reverse_rate_constant_per_second": {"r²SCAN+rVV10": [9.5, 10.1, 10.5], "rev-vdW-DF2": [10.0, 10.5, 10.9], "optB88-vdW": [10.6, 11.0, 11.3], "spread": [1.1, 0.9, 0.8]}, "log10_rate_of_first_reaching_its_product_per_site_per_second": {"r²SCAN+rVV10": [4.2, 4.1, 4.1], "rev-vdW-DF2": [4.2, 4.1, 4.1], "optB88-vdW": [4.2, 4.1, 4.1], "spread": [0.0, 0.0, 0.0]}, "log10_rate_per_site_per_second": {"r²SCAN+rVV10": [2.8, 2.3, 2.1], "rev-vdW-DF2": [2.3, 1.9, 1.7], "optB88-vdW": [1.6, 1.4, 1.2], "spread": [1.2, 0.9, 0.9]}}]}}, "on_the_layer_with_one_molecule_missing": {"the_layer_alone": {"room_above_the_roomiest_site_Å": 5.2, "work_function_eV": 3.7, "dipole_e_Å": 1.09}, "binding": {"value": {"quantity": "adsorption energy of the whole precursor, which is negative where it binds", "eV": {"r²SCAN+rVV10": -3.27, "optB88-vdW": -2.94, "rev-vdW-DF2": -2.89}, "agreement": "The slab's 3 methods with dispersion agree on the sign, and span 0.38 eV, or 12% of r²SCAN+rVV10's value."}, "held_by": "bonding of its Hf to the face's W and bonding of its Cl to the face's W", "shortest_distances_Å": {"its Cl to the face's W": 2.6, "its Hf to the face's W": 2.54}, "height_of_its_Hf_above_the_undisturbed_layer's_highest_heavy_atom_Å": -1.3, "bader_charge_of_the_bound_molecule_e": -0.95}, "reactions": [{"sort": "scission of its Hf–Cl bond", "equation": "HfCl₄ → HfCl₃* + Cl*"}, {"sort": "the reaction of a pose as DFT relaxed it", "equation": "HfCl₄ → its products* (Hf–Cl parted)", "outcome": "A pose that the learned potential had reached from the gas, with springs keeping the precursor whole, reacted as DFT relaxed it. No barrier before that pose was searched for.", "values": [{"quantity": "reaction energy with all the products on the surface, from the layer and the gas apart", "eV": {"r²SCAN+rVV10": -3.08, "optB88-vdW": -2.65, "rev-vdW-DF2": -2.7}, "agreement": "The slab's 3 methods with dispersion agree on the sign, and span 0.43 eV, or 14% of r²SCAN+rVV10's value."}], "states": [{"state": "the products on the surface", "energy_eV": -3.08, "height_of_its_Hf_above_the_undisturbed_layer's_highest_heavy_atom_Å": -1.3, "bonded_neighbours_Å": {"Hf111": "Cl113 2.39, Cl112 2.41, Cl115 2.43, W69 2.81, W73 2.94, W68 3.14, W74 3.21"}, "bader_charges_e": {"Hf111": 1.88}, "work_function_eV": 4.02, "dipole_e_Å": 0.84}], "positions_Å": {"the products on the surface": "W64 2.25 3.76 12.64; W65 2.14 6.57 12.66; W68 5.03 2.17 12.73; W69 4.80 4.93 12.68; W73 7.58 3.23 12.71; W74 7.29 5.94 12.82; Hf111 6.00 4.04 15.06; Cl112 8.17 2.99 15.28; Cl113 5.62 5.35 17.02; Cl114 3.02 5.08 14.59; Cl115 4.72 1.99 15.29"}}], "not_searched": ["No further reaction was searched, since in the learned potential the precursor reacts freely with the face itself."], "rates": {"celsius": [150, 250, 350], "gas_pressure_Pa": 10, "log10_collisions_with_a_site_per_second": [4.2, 4.1, 4.1], "the_whole_molecule": {"vibrations": "estimated", "entropy_of_adsorption_J_per_mol_K_at_250_C_and_1_bar": -200, "desorption": {"log10_prefactor_per_second_at_250_C": 18.3, "arrhenius_activation_energy_eV_at_250_C": {"r²SCAN+rVV10": 3.21, "rev-vdW-DF2": 2.83, "optB88-vdW": 2.88}, "log10_rate_constant_per_second": {"r²SCAN+rVV10": [-20.0, -12.6, -7.7], "rev-vdW-DF2": [-15.4, -9.0, -4.6], "optB88-vdW": [-16.0, -9.4, -5.0], "spread": [4.6, 3.6, 3.1]}}, "log10_share_of_sites_taken_if_it_did_not_react": {"r²SCAN+rVV10": [0.0, 0.0, 0.0], "rev-vdW-DF2": [0.0, 0.0, 0.0], "optB88-vdW": [0.0, 0.0, 0.0], "spread": [0.0, 0.0, 0.0]}}, "reactions": [{"equation": "HfCl₄ → HfCl₃* + Cl*"}, {"equation": "HfCl₄ → its products* (Hf–Cl parted)", "note": "No barrier was found on the path to its product. By r²SCAN+rVV10 at 150 °C its product mostly falls back, so its rate rests on the assumed further step, and would be higher if that is quicker.", "vibrations": "estimated", "log10_rate_of_first_reaching_its_product_per_site_per_second": {"r²SCAN+rVV10": [4.2, 4.1, 4.1], "rev-vdW-DF2": [4.2, 4.1, 4.1], "optB88-vdW": [4.2, 4.1, 4.1], "spread": [0.0, 0.0, 0.0]}, "log10_rate_per_site_per_second_if_it_were_the_only_reaction": {"r²SCAN+rVV10": [-2.3, -1.8, -1.4], "rev-vdW-DF2": [-2.3, -1.8, -1.4], "optB88-vdW": [-3.5, -2.7, -2.2], "spread": [1.2, 0.9, 0.8]}}]}}, "run_times": ["annealing of the layer with the learned potential PET-MAD and D3(BJ), 2 runs (110 to 136 atoms): 249 to 579 s each on 16 vCPUs (Intel Xeon).", "search for the precursor's poses on the layer with the learned potential PET-MAD and D3(BJ), 2 runs (115 to 141 atoms): 479 to 677 s each on 16 vCPUs (AMD EPYC, Intel Xeon).", "search for the precursor's reaction in the layer with the learned potential PET-MAD and D3(BJ), 2 runs (115 to 141 atoms): 1,436 to 2,172 s each on 16 vCPUs (AMD EPYC, Intel Xeon).", "r²SCAN+rVV10 relaxation of a molecule in the DFT code, with the learned potential PET-MAD choosing the steps (5 atoms): 25 s on 8 vCPUs (AMD EPYC).", "r²SCAN+rVV10 single point of a molecule in the DFT code, with a search for lower electronic states (5 atoms): 30 s on 8 vCPUs (AMD EPYC).", "r²SCAN+rVV10 relaxation, with the learned potential PET-MAD choosing the steps, 10 runs (110 to 141 atoms): 134 to 770 s each on 16 vCPUs (AMD EPYC, Intel Xeon).", "anneals by molecular dynamics, and relaxations with a learned potential, and not DFT, 5 runs (115 to 141 atoms): 146 to 226 s each on one shared H100.", "r²SCAN+rVV10 single point, with a search for lower electronic states, 9 runs (110 to 141 atoms): 756 to 5,149 s each on 16 vCPUs (AMD EPYC, Intel Xeon).", "r²SCAN+rVV10 search for a saddle in the DFT code, with the learned potential PET-MAD choosing the steps, 3 runs (115 to 141 atoms): 507 to 2,809 s each on 16 vCPUs (AMD EPYC, Intel Xeon).", "rev-vdW-DF2 single point, with a search for lower electronic states, 9 runs (110 to 141 atoms): 385 to 2,162 s each on 16 vCPUs (AMD EPYC, Intel Xeon).", "optB88-vdW single point, with a search for lower electronic states, 9 runs (110 to 141 atoms): 423 to 2,231 s each on 16 vCPUs (AMD EPYC, Intel Xeon).", "rev-vdW-DF2 single point of a molecule in the DFT code, with a search for lower electronic states (5 atoms): 24 s on 8 vCPUs (AMD EPYC).", "optB88-vdW single point of a molecule in the DFT code, with a search for lower electronic states (5 atoms): 24 s on 8 vCPUs (AMD EPYC)."]}